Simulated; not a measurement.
{"formula": "SrAg5F8", "space_group": "I-4m2", "property": "refractive index and optical absorption", "method": {"name": "r²SCAN by independent particles, moved to HSE06's gap, without excitons, local fields, phonons or spin–orbit coupling", "program": "dft", "known_error": "We have no test on magnets, and in our tests on 54 other crystals with direct gaps over 1.2 eV, it missed the refractive index measured below the gap by 3% on average."}, "notes": ["The onsets share the error of HSE06's gap. We have no test on such magnets, and in our tests on 44 magnetic insulators of 3d metals HSE06 missed the measured gap by 0.7 eV on average.", "The remaining notes are on the crystal's structure and ground state.", "r²SCAN can choose the wrong magnetic order, or give one to a crystal that really has none."], "caution": "Some of these results are doubtful; see the notes after them.", "structure": {"cell": {"a": 7.262, "c": 7.909}, "sites": [["Ag", "2a", 0, 0, 0], ["Ag", "8i", 0.2609, 0, 0.3591], ["Sr", "2c", 0, 0.5, 0.25], ["F", "8i", 0.1857, 0, 0.6694], ["F", "8i", 0.2999, 0, 0.0279]], "relaxed_in": "r²SCAN", "starting_structure": "a calculated one from the Alexandria database"}, "values": {"refractive_index_at_long_wavelengths": 2.57, "electronic_permittivity": 6.81, "refractive_index_at_589_nm": 1.04, "refractive_index_at_589_nm_by_polarisation": {"across c": 0.79, "along c": 1.56}, "birefringence_at_long_wavelengths": 0.985, "birefringence_at_589_nm": 0.871, "abbe_number": null, "onset_of_direct_absorption_at_1_per_μm_eV": 1.02, "onset_above_band_gap_eV": 0.05, "onset_of_direct_absorption_at_10_per_μm_eV": 1.07, "direct_absorption_at_589_nm_per_μm": 8.1, "efficiency_of_an_ideal_solar_cell_0.5_μm_thick_by_direct_absorption_percent": 29.2}, "ground_state": {"method": "r²SCAN", "program": "dft", "energy_above_hull_meV_per_atom": 42, "magnetic_order": "antiferromagnetic"}, "notes_on_the_results": {"notes": ["Every transition is moved up by 0.79 eV, which makes the least direct gap 1.02 eV, as in HSE06. The band gap in HSE06 is 0.96 eV, and without phonons nothing is absorbed between the two.", "The transition across r²SCAN's least direct gap is forbidden or nearly so: its Kane energy 2|p|²/m is under 0.01 eV. No transition at that point up to 3.0 eV higher has a mean Kane energy of 1 eV. But absorption is strong just above that gap, so the transition across the least direct gap doesn't describe the edge.", "The polarisations' onsets lie close together: their spread, from where one reaches 1 per μm to where all do, is 0.03 eV.", "Up to 8 eV, the mean ε₂, smoothed by 0.1 eV, has 5 peaks, of which the lowest in energy and the most prominent are 17 at 1.2 eV, 5.3 at 1.6 eV, 0.67 at 2.6 eV and 1.5 at 7.2 eV.", "Light of 589 nm lies above the direct gap, so the index there is the real part of a complex one, which we haven't tested and which can change fast with the wavelength. The mean index rises by 0.8453 from 656 to 486 nm, for an Abbe number of 0.1, which doesn't count, since the crystal absorbs at or near those wavelengths.", "The mean indices, the absorption, its onsets and the efficiency are from n and k averaged over the three principal polarisations, whose permittivities are the eigenvalues of the complex tensor. The electronic permittivity is the mean of those eigenvalues in the static limit, and so needn't be the mean index squared. At 589 nm the three polarisations have indices of 0.69, 0.88 and 1.56, and coefficients 4πk/λ of 11, 12 and 0.93 per μm. The calculated state has less symmetry than the space group, so the principal polarisations aren't those that the space group singles out, and this spectrum is that of one domain. A figure across c is from ε averaged over that plane. Where the polarisations differ much, a real film or powder can be far from their mean, depending on its grains' size and orientation. Strong transitions at lower photon energies push at least one polarisation's ε₁ near or below zero there. Local fields and those transitions' lifetimes would move and weaken that resonance, so the values at this wavelength are only rough.", "Sunlight (AM1.5G) offers 50.2 mA/cm² above the band gap of 0.96 eV, of which a film 500 nm thick on a mirror, with no reflection at its front, absorbs 47.0 by direct transitions. With only the radiative loss of a perfect absorber with that gap, a film's efficiency would be 29.2%. That is as uncertain as the absorption near the edge.", "The shift exceeds the gap that it corrects, so the strength of the absorption near the edge is uncertain. Where that absorption is strong, the index is uncertain too, even at long wavelengths. In a magnet one shift for all transitions is crude, and those within an ion's own shell, which colour many such crystals, are missing.", "The order of its spins splits polarisations that the given structure makes alike, so the spread of the onsets is unsure, and the birefringence may owe something to that order.", "The remaining notes are on the crystal's structure and ground state.", "Another structure of this formula, one from Alexandria in space group I-4, lies 10 meV per atom below the crystal.", "Without a U, the gap in r²SCAN of a compound with moments on an open d shell can be several times too narrow."]}, "run_times": {"this_property": ["HSE06 single point with band energies, 2 runs (28 atoms, 18 k-points, bands at 8 k-points, spin-polarised): 2.3 to 3.6 min each on 16 vCPUs (AMD EPYC).", "PBEsol+U single point, 2 runs (28 atoms, 8 k-points, spin-polarised): 15 to 21 s each on 4 vCPUs (AMD EPYC).", "PBEsol+U search for the lowest filling of the orbitals (28 atoms, 8 k-points, spin-polarised, light settings): 23 s on 4 vCPUs (AMD EPYC).", "r²SCAN single point with independent-particle optics (28 atoms, 256 k-points, 259 bands, k·p interpolation between the k-points, spin-polarised): 4.5 min on 16 vCPUs (AMD EPYC).", "r²SCAN single point with independent-particle optics (28 atoms, 256 k-points, 1 k-point for the optics, 43 empty bands, spin-polarised): 3.2 min on 16 vCPUs (AMD EPYC).", "Together these used 3.7 vCPU-hours."]}}